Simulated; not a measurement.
{"property": "hyperfine couplings of a paramagnetic defect, as ESR and ENDOR would see them", "host": "α-Al₂O₃", "formula": "Al2O3", "defect": "Cl on a site of O next to an interstitial O", "symbol": "Cl_O–O_i", "charge": 0, "spin_S": "1/2", "method": "Every coupling is calculated by DFT, and not measured, in the plane-wave PAW program VASP 6.6.1 (a patched build), with the tensors as in Szász, Hornos, Marsman and Gali (Phys. Rev. B 88, 075202). Each is under its method's name: the screened hybrid HSE06; DD-PBE0, an unscreened hybrid with a share of 1/ε∞ = 0.322 of exact exchange (with ε∞ from r²SCAN in our DFT code); the meta-GGA r²SCAN; or the GGA PBEsol. With less exact exchange a trapped carrier tends to spread further. The cell has 190 sites, on r²SCAN's lattice from our DFT code, with the Γ point alone, a cutoff of 400 eV and the PAW files Al_GW, Cl_GW and O. The starting structure and the spin came from an earlier search over sites, shapes and spins, in r²SCAN and HSE06 in our DFT code. HSE06 relaxed it at that spin, aiming at forces under 0.05 eV/Å. Each method was then made self-consistent at that one structure and spin, from HSE06's orbitals. The contact term includes VASP's perturbative term for the core's polarisation at O, which VASP finds with a GGA's potential in every method. It leaves out the frozen core's polarisation at Al and Cl. The calculation is scalar-relativistic, with no spin–orbit coupling, and so has no g shift and no orbital term. It has no vibrations either. Nuclear spins, moments and abundances are from EasySpin's table, after Stone (IAEA INDC(NDS)-0658 and 0650).", "lab_check": "For nuclei other than transition-metal guests' own, the method passed its check against 73 measured couplings of 45 centres: HSE06's median error in a coupling's size was 7%, with 65 within 30%. DD-PBE0's was 7%, r²SCAN's 10% and PBEsol's 19%. HSE06's median error in 16 measured quadrupole couplings' sizes was 8%, and 58 of 71 centres had the point group of their source's model. Signs weren't checked, and many of the measured values were read from abstracts or from others' tables. Another 8 measured centres have no finished calculation.", "known_error": "In tests in HSE06 on a few centres, the largest coupling of the atom with the most spin changed by up to 7% in a cell twice as large (5 centres, in SiC, AlN, Si₃N₄ and HfO₂), by up to 3% with a higher cutoff and finer grids (9 centres), and by under 1% when relaxed further (10). In the first two of those tests, weaker couplings changed by up to 11% and 6%. All of those were at the Γ point. For five more centres in smaller cells of InGaZnO₄, In₂O₃ and ZnO, three of them at a mean-value point, the higher cutoff and finer grids changed none by over 4%. In narrower gaps the spin reaches further, and the errors are larger: for Se⁺ in Si, in PBEsol, 512 sites on a mesh changed the nearest Si's coupling by about 20%, and a weaker one by over a factor of two. Each PAW file was tested on a few small radicals or free ions, against all-electron X2C in PySCF in the same functional, with the coupling's operator by our own code. Each isotope below has VASP's error in a for the worst test with s-like spin, and for the worst with pure p or d spin, whose a comes from polarisation alone, where there was such a test. Those errors are percentages of the all-electron HSE06 value, and a positive one lies on the side away from zero. With p or d spin, much of r²SCAN's and PBEsol's difference from HSE06 in a is this error in the core's treatment, so b and the atoms' spins compare the functionals more fairly. The field gradients weren't tested in that way. Quadrupole couplings of B, Zn, Ga, Ge and In may be somewhat off. Searching 61 defects again, with three times the random moves, found a lower state at 7 of their 183 stable charges (4%).", "definitions": "Couplings are for H = S·A·I, with the state's whole spin S, and include the sign of the isotope's magnetic moment. The isotropic part a is the contact term. The axial part b is half of the dipolar principal value of largest size, so an axial tensor has a + 2b along its axis and a − b across it. At g = 2, 28.0 MHz splits a line by 1 mT. Vzz is the electric field gradient's principal value of largest size, and η is |Vxx − Vyy|/|Vzz|. In the methods other than HSE06, b and Vzz are from the principal values whose axes lie nearest to HSE06's. An atom's spin is the net spin, in electrons, of all the space that is nearer to it than to any other atom, so a vacancy's is shared among its neighbours. The parts by angular momentum are those within its PAW sphere, which misses much of a diffuse orbital and can take in some of a neighbour's. Places are in Å from the defect's middle. They and the axes are in the Cartesian frame of the primitive cell below. A small v is a vacancy.", "notes": ["In the search this charge was never the lowest, at any Fermi level in the gap, so it would be seen only out of equilibrium, as after light or irradiation.", "A list of an atom's neighbours stops at twelve, so more can lie within its range of lengths.", "The quadrupole coupling of Al may be somewhat too small, through its PAW file."], "structure_in_HSE06": {"in_words": "One Cl lies on a 4-fold site of O, with 4 Al at 2.16 to 2.31 Å and 8 O at 2.63 to 2.79 Å. One O lies 0.96 Å from a 4-fold site of O, with 3 Al at 1.81 to 1.98 Å and 3 O at 1.86 to 2.32 Å. Those two atoms are 2.63 Å apart. Of the host's other atoms, these have drawn apart: Al–O from 1.97 to 2.93 Å.", "atoms_as_element_x_y_z_spin": ["O -0.78 -0.06 -0.78 0.46", "Cl 1.58 -0.90 0.01 0.00", "Al 0.74 0.42 -1.65 0.00", "O -0.81 0.96 0.77 0.48", "Al -1.47 -0.87 0.77 -0.01", "Al -1.50 1.79 -0.75 -0.01", "Al 3.50 -0.95 1.01 0.00", "Al 0.75 -2.59 -1.04 0.00", "O 0.19 -1.19 -2.39 0.03", "Al 0.82 0.64 1.56 0.00", "O -2.39 0.60 -2.32 0.01", "O -0.10 1.88 -2.20 0.00", "Al -1.56 -0.92 -3.02 0.00", "O -0.80 -2.50 -0.03 0.00"]}, "spin_on_all_atoms_by_element": {"HSE06": {"Al": -0.02, "Cl": 0.0, "O": 1.02}, "DD-PBE0": {"Al": -0.02, "Cl": 0.0, "O": 1.02}, "r²SCAN": {"Al": -0.01, "Cl": 0.0, "O": 1.02}, "PBEsol": {"Al": 0.0, "Cl": 0.0, "O": 1.0}}, "isotopes": {"¹⁷O": {"I": "5/2", "γ/2π_MHz/T": -5.774, "Q_barn": -0.0256, "natural_abundance_percent": 0.038, "tests_on_radicals": {"with s-like spin": {"all_electron_a_in_HSE06_MHz": -275, "VASP's_error_percent": {"HSE06": 3, "r²SCAN": 15, "PBEsol": 6}}, "with pure p spin": {"all_electron_a_in_HSE06_MHz": -58.8, "VASP's_error_percent": {"HSE06": 5, "r²SCAN": 69, "PBEsol": 19}}, "VASP's_error_in_b_in_HSE06_percent": 2}}, "³⁵Cl": {"I": "3/2", "γ/2π_MHz/T": 4.177, "Q_barn": -0.0817, "natural_abundance_percent": 75.78, "tests_on_radicals": {"with s-like spin": {"all_electron_a_in_HSE06_MHz": 75.1, "VASP's_error_percent": {"HSE06": 2, "r²SCAN": -10, "PBEsol": 9}}, "with pure p spin": {"all_electron_a_in_HSE06_MHz": -17.0, "VASP's_error_percent": {"HSE06": -28, "r²SCAN": 82, "PBEsol": -97}}, "VASP's_error_in_b_in_HSE06_percent": 0}}, "²⁷Al": {"I": "5/2", "γ/2π_MHz/T": 11.103, "Q_barn": 0.1466, "natural_abundance_percent": 100.0, "tests_on_radicals": {"with s-like spin": {"all_electron_a_in_HSE06_MHz": 640, "VASP's_error_percent": {"HSE06": -1, "r²SCAN": -5, "PBEsol": 0}}, "with pure p spin": {"all_electron_a_in_HSE06_MHz": -118, "VASP's_error_percent": {"HSE06": 4, "r²SCAN": 11, "PBEsol": -4}}, "VASP's_error_in_b_in_HSE06_percent": 0}}}, "about_the_shells": "No symmetry was imposed on the runs. The approximate point group has those of the crystal's operations that keep the nearby atoms within 0.07 Å (0.2 Å in a flexible network, if its bonds match), and the main spins and their couplings within 15%, in HSE06 or on a mesh if one was run. Spins and tensors are averaged over it, since the supercell and its k-point often have less symmetry than the defect. Where they split like nuclei by more than that, the group found is too low. A shell is the nuclei of one element that lie about as far from the defect's middle and whose principal values match within about 5% of the largest, by symmetry or by chance. Its values are their mean, and its place, neighbours and axis are those of one of them. Only the defect's own atoms, those with the most spin and the most strongly coupled are given, and none that lies nearly as close to the defect's image in the next cell. The values are for one frozen structure, whose spin can be gathered on fewer atoms than ESR finds. A real centre that hops or tunnels between like distortions shows their average, and one on another of the host's sites may differ.", "approximate_point_group": "C1", "shells": [{"nucleus": "¹⁷O", "count": 1, "role": "the defect's own and the one with the most spin in HSE06", "place_Å": "-0.81 0.96 0.77", "neighbours": "3 Al at 1.84 to 1.95 Å and 1 O at 1.86 Å", "spin_on_each_atom": {"HSE06": 0.482, "DD-PBE0": 0.488, "r²SCAN": 0.473, "PBEsol": 0.454}, "spin_in_its_sphere_in_HSE06": {"s": 0.011, "p": 0.426}, "isotropic_a_MHz": {"HSE06": -64.6, "DD-PBE0": -69.6, "r²SCAN": -89.0, "PBEsol": -47.5}, "core's_part_of_a_in_HSE06_MHz": 72.4, "axial_b_MHz": {"HSE06": -85.5, "DD-PBE0": -86.9, "r²SCAN": -84.3, "PBEsol": -78.6}, "principal_values_in_HSE06_MHz": [-236, 21.2, 20.7], "axis_of_b_in_HSE06": "-0.09 0.53 0.84", "quadrupole_coupling_eQVzz/h_MHz": {"HSE06": -6.05, "DD-PBE0": -6.21, "r²SCAN": -5.85, "PBEsol": -5.36}, "η_in_HSE06": 0.51}, {"nucleus": "¹⁷O", "count": 1, "role": "the defect's own", "place_Å": "-0.78 -0.06 -0.78", "from_the_nearest_atom_with_the_most_spin_Å": 1.86, "neighbours": "3 Al at 1.81 to 1.98 Å and 1 O at 1.86 Å", "spin_on_each_atom": {"HSE06": 0.458, "DD-PBE0": 0.462, "r²SCAN": 0.451, "PBEsol": 0.435}, "spin_in_its_sphere_in_HSE06": {"s": 0.011, "p": 0.406}, "isotropic_a_MHz": {"HSE06": -69.5, "DD-PBE0": -74.9, "r²SCAN": -91.9, "PBEsol": -51.8}, "core's_part_of_a_in_HSE06_MHz": 69.1, "axial_b_MHz": {"HSE06": -81.6, "DD-PBE0": -82.7, "r²SCAN": -80.7, "PBEsol": -75.6}, "principal_values_in_HSE06_MHz": [-233, 12.5, 11.8], "axis_of_b_in_HSE06": "0.05 0.56 0.83", "quadrupole_coupling_eQVzz/h_MHz": {"HSE06": -5.48, "DD-PBE0": -5.6, "r²SCAN": -5.31, "PBEsol": -4.92}, "η_in_HSE06": 0.65}, {"nucleus": "³⁵Cl", "count": 1, "role": "the defect's own", "place_Å": "1.58 -0.90 0.01", "from_the_nearest_atom_with_the_most_spin_Å": 3.12, "neighbours": "4 Al at 2.16 to 2.31 Å", "spin_on_each_atom": {"HSE06": -0.003, "DD-PBE0": -0.003, "r²SCAN": -0.003, "PBEsol": -0.002}, "spin_in_its_sphere_in_HSE06": {"p": -0.001, "d": -0.001}, "isotropic_a_MHz": {"HSE06": -2.84, "DD-PBE0": -3.06, "r²SCAN": -2.9, "PBEsol": -2.31}, "axial_b_MHz": {"HSE06": 0.15, "DD-PBE0": 0.14, "r²SCAN": 0.14, "PBEsol": 0.15}, "principal_values_in_HSE06_MHz": [-3.07, -2.91, -2.55], "axis_of_b_in_HSE06": "0.90 0.05 0.44", "quadrupole_coupling_eQVzz/h_MHz": {"HSE06": 13.3, "DD-PBE0": 13.2, "r²SCAN": 12.9, "PBEsol": 13.1}, "η_in_HSE06": 0.84}, {"nucleus": "¹⁷O", "count": 1, "place_Å": "0.19 -1.19 -2.39", "from_the_nearest_atom_with_the_most_spin_Å": 3.95, "neighbours": "4 Al at 1.82 to 2.02 Å", "spin_on_each_atom": {"HSE06": 0.035, "DD-PBE0": 0.033, "r²SCAN": 0.039, "PBEsol": 0.044}, "spin_in_its_sphere_in_HSE06": {"s": 0.003, "p": 0.028}, "isotropic_a_MHz": {"HSE06": -27.0, "DD-PBE0": -26.8, "r²SCAN": -30.0, "PBEsol": -28.3}, "core's_part_of_a_in_HSE06_MHz": 4.62, "axial_b_MHz": {"HSE06": -6.32, "DD-PBE0": -6.03, "r²SCAN": -7.05, "PBEsol": -7.52}, "principal_values_in_HSE06_MHz": [-39.6, -20.7, -20.7], "axis_of_b_in_HSE06": "-0.62 0.46 0.63", "quadrupole_coupling_eQVzz/h_MHz": {"HSE06": 2.22, "DD-PBE0": 2.26, "r²SCAN": 2.13, "PBEsol": 1.96}, "η_in_HSE06": 0.29}, {"nucleus": "¹⁷O", "count": 1, "place_Å": "0.19 2.07 2.39", "from_the_nearest_atom_with_the_most_spin_Å": 2.2, "neighbours": "4 Al at 1.78 to 2.03 Å", "spin_on_each_atom": {"HSE06": 0.032, "DD-PBE0": 0.031, "r²SCAN": 0.036, "PBEsol": 0.041}, "spin_in_its_sphere_in_HSE06": {"s": 0.003, "p": 0.027}, "isotropic_a_MHz": {"HSE06": -23.5, "DD-PBE0": -23.6, "r²SCAN": -26.1, "PBEsol": -24.0}, "core's_part_of_a_in_HSE06_MHz": 4.38, "axial_b_MHz": {"HSE06": -6.01, "DD-PBE0": -5.77, "r²SCAN": -6.69, "PBEsol": -7.07}, "principal_values_in_HSE06_MHz": [-35.6, -17.5, -17.5], "axis_of_b_in_HSE06": "0.65 0.43 0.62", "quadrupole_coupling_eQVzz/h_MHz": {"HSE06": 1.95, "DD-PBE0": 1.99, "r²SCAN": 1.86, "PBEsol": 1.73}, "η_in_HSE06": 0.83}, {"nucleus": "²⁷Al", "count": 1, "place_Å": "-1.50 1.79 -0.75", "from_the_nearest_atom_with_the_most_spin_Å": 1.86, "neighbours": "7 O at 1.86 to 2.17 Å", "spin_on_each_atom": {"HSE06": -0.008, "DD-PBE0": -0.009, "r²SCAN": -0.007, "PBEsol": -0.004}, "spin_in_its_sphere_in_HSE06": {"s": -0.004, "p": -0.004}, "isotropic_a_MHz": {"HSE06": -32.8, "DD-PBE0": -35.8, "r²SCAN": -27.8, "PBEsol": -23.2}, "axial_b_MHz": {"HSE06": 0.8, "DD-PBE0": 0.83, "r²SCAN": 0.7, "PBEsol": 0.77}, "principal_values_in_HSE06_MHz": [-34.4, -32.8, -31.2], "quadrupole_coupling_eQVzz/h_MHz": {"HSE06": 1.48, "DD-PBE0": 1.53, "r²SCAN": 1.39, "PBEsol": 1.3}, "η_in_HSE06": 0.25}, {"nucleus": "²⁷Al", "count": 1, "place_Å": "-1.47 -0.87 0.77", "from_the_nearest_atom_with_the_most_spin_Å": 1.95, "neighbours": "7 O at 1.87 to 2.18 Å", "spin_on_each_atom": {"HSE06": -0.008, "DD-PBE0": -0.009, "r²SCAN": -0.007, "PBEsol": -0.004}, "spin_in_its_sphere_in_HSE06": {"s": -0.003, "p": -0.004, "d": -0.001}, "isotropic_a_MHz": {"HSE06": -30.5, "DD-PBE0": -33.3, "r²SCAN": -26.1, "PBEsol": -22.2}, "axial_b_MHz": {"HSE06": -0.81, "DD-PBE0": -0.75, "r²SCAN": -0.81, "PBEsol": -0.99}, "principal_values_in_HSE06_MHz": [-32.2, -30.0, -29.4], "axis_of_b_in_HSE06": "0.96 -0.16 0.24", "quadrupole_coupling_eQVzz/h_MHz": {"HSE06": 2.89, "DD-PBE0": 2.94, "r²SCAN": 2.75, "PBEsol": 2.69}, "η_in_HSE06": 0.41}, {"nucleus": "²⁷Al", "count": 1, "place_Å": "0.74 0.42 -1.65", "from_the_nearest_atom_with_the_most_spin_Å": 2.93, "neighbours": "4 O at 1.77 to 1.85 Å and 1 Cl at 2.28 Å", "spin_on_each_atom": {"HSE06": -0.003, "DD-PBE0": -0.004, "r²SCAN": -0.003, "PBEsol": -0.002}, "spin_in_its_sphere_in_HSE06": {"s": -0.002, "p": -0.002}, "isotropic_a_MHz": {"HSE06": -15.3, "DD-PBE0": -15.9, "r²SCAN": -15.8, "PBEsol": -14.4}, "axial_b_MHz": {"HSE06": 0.9, "DD-PBE0": 0.88, "r²SCAN": 0.83, "PBEsol": 0.93}, "principal_values_in_HSE06_MHz": [-16.5, -15.9, -13.5], "axis_of_b_in_HSE06": "0.92 0.23 -0.32", "quadrupole_coupling_eQVzz/h_MHz": {"HSE06": 14.7, "DD-PBE0": 14.8, "r²SCAN": 14.1, "PBEsol": 14.2}, "η_in_HSE06": 0.51}], "agreement_between_methods": {"about": "Each is against HSE06. The overlap is 1 − Σ|s − s′|/Σ(|s| + |s′|) over all atoms, and is 1 where their spins are the same. The counts and the mean are over the shells above that have a principal value of 5 MHz or more in HSE06, and the mean is of the changes' sizes, in the principal value whose axis lies nearest to that of HSE06's largest.", "DD-PBE0": {"overlap_of_the_atoms'_spins": 0.99, "shells_with_the_same_sign_of_a": "7 of 7", "same_strongest_shell": true, "mean_change_in_the_largest_principal_value_percent": 4}, "r²SCAN": {"overlap_of_the_atoms'_spins": 0.98, "shells_with_the_same_sign_of_a": "7 of 7", "same_strongest_shell": true, "mean_change_in_the_largest_principal_value_percent": 10}, "PBEsol": {"overlap_of_the_atoms'_spins": 0.95, "shells_with_the_same_sign_of_a": "7 of 7", "same_strongest_shell": true, "mean_change_in_the_largest_principal_value_percent": 14}}, "host_crystal": {"space_group": "R-3c", "primitive_cell_Å": ["-4.7596 0.0000 0.0000", "2.3798 -4.1219 0.0000", "-2.3798 1.3740 4.3321"], "supercell_matrix": [[-2, -3, -1], [0, 2, -1], [3, 0, -1]], "nearest_image_Å": 12.7}, "run_times": ["a rough start in PBEsol or PBEsol+U, an HSE06 relaxation, and the couplings in HSE06 and then in the three other methods, in VASP (191 atoms): 2,560 s on 16 vCPUs (AMD EPYC)."]}